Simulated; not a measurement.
{"what": "the Si 2p and O 1s XPS lines at a defect", "defect": "a vacancy of O", "place": "4.7 Å into the amorphous SiO₂ from interface 2, strained Si₀.₇₅Ge₀.₂₅(110) under SiO₂", "stack": "SiO₂ on strained Si₀.₇₅Ge₀.₂₅(110)", "series": ["XPS lines: the O vacancy in a stack of SiO₂ on strained Si₀.₇₅Ge₀.₂₅(110), by its depth at interface 2, strained Si₀.₇₅Ge₀.₂₅(110) under SiO₂"], "model": "The clean cell has 231 atoms and is 10.9 × 11.5 Å in the plane. It repeats 19 Å of Si₀.₇₅Ge₀.₂₅ and 12 Å of amorphous SiO₂, with no vacuum. In the plane the Si₀.₇₅Ge₀.₂₅ has r²SCAN's lattice constant of Si (a = 5.444 Å). The alloy has its share of Ge in each plane, at random, but its atoms that bond to the film's anions are all Si, and so are those that bear H. Its band edges are those of a 16-atom cell, which in r²SCAN lay within 0.06 eV (about 10% of the gap) of the mean of six random 64-atom ones. The film is one small, fully bonded network of about 2.3 g/cm³, which stands in for the glass. The channel's atoms with one, two and three bonds to O number 10, 1 and 0 at interface 1, and 10, 0 and 0 at interface 2. The cell has the bonds of a model of SiO₂ on Si(110). That is one of 48 networks that were annealed by switching bonds under a model of springs, with six H atoms on chosen sorts of site. The learned potential PET-MAD relaxed the lowest, and r²SCAN chose among eight for a low energy, a clean gap, a small field in the channel and a usual density. The cell was aged until 47 anneals and pushes with PET-MAD proposed nothing that r²SCAN put 0.01 eV lower. r²SCAN then relaxed its atoms and its period. A real interface has many local structures, and this is only one.", "method": "XPS binding energies by ΔSCF in VASP 6.6.1, with plane waves to 420 eV and PAW potentials, in the screened hybrid HSE06, the meta-GGA r²SCAN and the GGA PBEsol, each self-consistent. A binding energy is the total energy with one core electron taken from one atom, less the ground state's, with the atoms held. The valence electrons relax about the hole. The hole is spherical and has no spin, and the other core electrons are frozen, so there are no multiplets, spin–orbit splittings, satellites or widths. The structures were relaxed beforehand in our DFT code's HSE06. The runs have the one k-point (¼, ¼, ¼). The electron leaves the cell, and the hole's periodic images are removed by this study's own solution of Komsa and Pasquarello's model, with the layers' calculated optical permittivities. That leaves a lone hole at its nearest interface, with the thick layer on each side going on for ever, and with any layer of under 8.5 Å between them as it is. No layer has free carriers. The defect has the lowest form that a search found near its site, from starts that were built by rule or proposed by learned potentials. It's named as it was built, and its bonds show what it became. Only a few of the added and near atoms have a hole. Most near ones were picked for a bond to an added atom or for the largest change of their potential in our DFT code, so they aren't typical. Each charge has the spin that a search for lower electronic states found in our DFT code, and keeps it with the hole. Of the charges that stayed at the defect, those given are up to three that HSE06 has lowest as the Fermi level crosses the gap of Si₀.₇₅Ge₀.₂₅, with the one at its top, and the neutral one of a bare O vacancy. None under −4 was tried, and those over +4 only for some impurities and added protons. The defect's own images are removed by that model too, with static permittivities, and its cell is lined up with the clean stack at the far atoms. The PAW files are Ge_d_GW, H, O and Si_GW. VASP's warning from BRMIX comes once, as a charged cell's run starts from neutral atoms' densities, and is harmless there. Where mixing didn't settle, a run went on by direct minimisation, and any error from FEXCP is that first try's.", "known_errors": "Against measurements, this study's HSE06 values (r²SCAN's at metals) were off on average by 0.32 eV (28.4%) in 55 shifts of atoms at interfaces or defects (with the right sign in 50 of the 51 of 0.3 eV or more), 0.33 eV (12.1%) in 16 shifts between layers (with the right sign in 16 of the 16 of 0.3 eV or more) and 0.42 eV (42% of a typical shift of 1 eV) in 38 lines counted from another element's or from a metal's Fermi level. Our marks are 25% with nine right signs in ten for each of the first two groups, and 0.5 eV for the third. By those, the first misses. Without GeO₂'s values, whose miss led us to change Ge's PAW file, the first group was 0.29 eV (26.6%) off, and the first misses. 49 more measured values have no calculated one. A measured peak's assignment to a bonding is itself often inferred, and some were measured on another shell, as Ga's and Ge's 3d. Of the shifts in the first two groups, Si's 36 were 0.20 eV (10.8%) off; O's 12 were 0.50 eV (32.1%) off. As a test of the frozen core, HSE06's shifts between gas molecules were set against all-electron ΔSCF in PySCF: Si 2p was, on average over 5 shifts, 0.26 eV (12%) too large; O 1s was, on average over 15 shifts, 0.02 eV (1%) off. In r²SCAN, a cell of twice the area moved six shifts in three clean stacks by up to 0.04 eV (4% of a shift of 1 eV), and a 4 × 4 mesh of k-points by up to 0.01. A shift between two layers includes this model's interface dipole. Its error can only be judged from the band offsets, which have the functional's own error too. Over this study's defects the size checks average 0.02, 0.03 and 0.07 eV at charges 0, ±1 and ±2 (about 9, 3 and 6% of the initial-state changes), though far-reaching forms have none. At ±3 and ±4, where few have one, the correction for the defect's images averages 0.4 eV (25%). No higher charge has one, so those are the least sure. ", "conventions": "A shift is positive where the binding energy is higher, and counts from a layer's mean line in the clean stack: Si 2p from that of the Si₀.₇₅Ge₀.₂₅ and O 1s from that of the amorphous SiO₂. A mean line is that of the layer's regular inner atoms, with their mean initial state and the mean screening of up to three of them. A shift's initial-state part is that of the core's Kohn–Sham level in the ground state, and its final-state part is the rest, which comes from how the hole is screened. Each binding energy is calculated as a difference from the same line in a gas, and put on an absolute scale by the measured Si 2p at 107.3 eV in SiH₄ (as given in Ozaki, arXiv:1607.05544, 2016) and O 1s at 539.9 eV in H₂O (as given in Huang, J. Chem. Theory Comput., 20, 7990, 2024). A shift uses no measured value. The valence edge of Si₀.₇₅Ge₀.₂₅ is its bulk's, at the layer's middle in the clean stack, in each functional's own bands, and a crystal's includes spin–orbit coupling. Its distance from this cell's last filled level is our DFT code's, with r²SCAN's for PBEsol. A measurement from the Fermi level is higher by that level's height over the edge. An IAO charge is an atom's charge in our DFT code's intrinsic atomic orbitals, in HSE06, without the hole. Atoms keep their numbers in the clean stack. A depth counts from the plane that divides two layers, which an interface's own atoms can lie on either side of. Both interfaces are strained Si₀.₇₅Ge₀.₂₅(110) under SiO₂. Added atoms follow the last. A change is an atom's binding energy with the defect, less its own in the clean stack. Places in Å count from the defect's centre, with z across the layers. A size check is what a cell of twice the area, relaxed again, would add to a line's initial-state part, going by the potential at that atom in our DFT code's HSE06. The values don't include it.", "mean_lines_of_the_clean_stack": [{"line": "Si 2p", "layer": "Si₀.₇₅Ge₀.₂₅", "inner_atoms": 54, "of_which_a_hole_counts_in_the_mean": 1, "shift_eV": "the zero", "Si 2p binding energy from the valence edge of Si₀.₇₅Ge₀.₂₅, eV": {"HSE06": 99.41, "r²SCAN": 99.53, "PBEsol": 99.83}, "standard_deviation_of_their_initial_state_shifts_in_PBEsol_eV": 0.06, "slope_of_the_layer's_initial_state_shifts_along_z_in_PBEsol_eV_per_nm": 0.01, "part of the line that is screening by the other layers, in the continuum model, eV": 0.02}, {"line": "Si 2p", "layer": "amorphous SiO₂", "inner_atoms": 17, "of_which_a_hole_counts_in_the_mean": 3, "shift_eV": {"HSE06": 3.91, "r²SCAN": 4.02, "PBEsol": 3.64}, "Si 2p binding energy from the valence edge of Si₀.₇₅Ge₀.₂₅, eV": {"HSE06": 103.31, "r²SCAN": 103.55, "PBEsol": 103.47}, "standard_deviation_of_their_initial_state_shifts_in_PBEsol_eV": 0.13, "slope_of_the_layer's_initial_state_shifts_along_z_in_PBEsol_eV_per_nm": 0.03, "part of the line that is screening by the other layers, in the continuum model, eV": -0.26}, {"line": "O 1s", "layer": "amorphous SiO₂", "inner_atoms": 34, "of_which_a_hole_counts_in_the_mean": 3, "shift_eV": "the zero", "O 1s binding energy from the valence edge of Si₀.₇₅Ge₀.₂₅, eV": {"HSE06": 532.33, "r²SCAN": 532.63, "PBEsol": 532.78}, "standard_deviation_of_their_initial_state_shifts_in_PBEsol_eV": 0.12, "slope_of_the_layer's_initial_state_shifts_along_z_in_PBEsol_eV_per_nm": 0.03, "part of the line that is screening by the other layers, in the continuum model, eV": -0.22}], "the_same_atoms_in_the_clean_stack": [{"atom": "Si131", "place": "5.5 Å into the amorphous SiO₂ from interface 2", "bonds_angstrom": {"O203": 1.607, "O230": 1.616, "O165": 1.622, "O178": 1.626}, "iao_charge": 1.83, "Si 2p shift, eV": {"HSE06": 3.87, "r²SCAN": 3.98, "PBEsol": 3.6}, "parts_of_PBEsol's_shift_eV": {"initial_state": 1.23, "final_state": 2.37}}, {"atom": "Si147", "place": "4.0 Å into the amorphous SiO₂ from interface 2", "bonds_angstrom": {"O208": 1.593, "O203": 1.617, "O215": 1.618, "O169": 1.622}, "iao_charge": 1.84, "Si 2p shift, eV": {"HSE06": 3.73, "r²SCAN": 3.84, "PBEsol": 3.47}, "parts_of_PBEsol's_shift_eV": {"initial_state": 1.19, "final_state": 2.28}}, {"atom": "O178", "place": "5.4 Å into the amorphous SiO₂ from interface 2", "bonds_angstrom": {"Si134": 1.614, "Si131": 1.626}, "bond_angles_degrees": [142], "iao_charge": -0.92, "O 1s shift, eV": {"HSE06": 0.19, "r²SCAN": 0.19, "PBEsol": 0.17}, "parts_of_PBEsol's_shift_eV": {"initial_state": 0.18, "final_state": -0.01}}], "with_the_defect": [{"charge": "0", "net_spin_moment_mu_B": 0, "Fermi levels at which our DFT code's HSE06 has it lowest of the charges that stayed at the defect, in eV over the valence edge of Si₀.₇₅Ge₀.₂₅ where that layer comes nearest, in a gap of 0.9 eV": [0.0, 0.9], "place": "4.7 Å into the amorphous SiO₂ from interface 2", "new_bonds_angstrom": {"Si131–Si147": 2.38}, "atoms_with_a_hole": [{"atom": "Si131", "which": "1.4 Å from the defect's centre", "place": "5.4 Å into the amorphous SiO₂ from interface 2", "bonds_angstrom": {"O165": 1.633, "O230": 1.634, "O178": 1.644, "Si147": 2.375}, "iao_charge": 1.37, "Si 2p shift, eV": {"HSE06": 3.15, "r²SCAN": 3.21, "PBEsol": 2.93}, "parts_of_PBEsol's_shift_eV": {"initial_state": 0.99, "final_state": 1.94}, "change_eV": {"HSE06": -0.72, "r²SCAN": -0.77, "PBEsol": -0.67}, "parts_of_PBEsol's_change_eV": {"initial_state": -0.24, "final_state": -0.43}, "size_check_eV": 0.01}, {"atom": "Si147", "which": "1.1 Å from the defect's centre", "place": "4.1 Å into the amorphous SiO₂ from interface 2", "bonds_angstrom": {"O208": 1.611, "O169": 1.636, "O215": 1.639, "Si131": 2.375}, "iao_charge": 1.4, "Si 2p shift, eV": {"HSE06": 3.07, "r²SCAN": 3.14, "PBEsol": 2.86}, "parts_of_PBEsol's_shift_eV": {"initial_state": 0.98, "final_state": 1.88}, "change_eV": {"HSE06": -0.65, "r²SCAN": -0.7, "PBEsol": -0.61}, "parts_of_PBEsol's_change_eV": {"initial_state": -0.22, "final_state": -0.39}, "size_check_eV": 0.01}, {"atom": "O178", "which": "2.6 Å from the defect's centre", "place": "5.4 Å into the amorphous SiO₂ from interface 2", "bonds_angstrom": {"Si134": 1.614, "Si131": 1.644}, "bond_angles_degrees": [137], "iao_charge": -0.92, "O 1s shift, eV": {"HSE06": -0.11, "r²SCAN": -0.11, "PBEsol": -0.11}, "parts_of_PBEsol's_shift_eV": {"initial_state": 0.14, "final_state": -0.25}, "change_eV": {"HSE06": -0.3, "r²SCAN": -0.3, "PBEsol": -0.28}, "parts_of_PBEsol's_change_eV": {"initial_state": -0.05, "final_state": -0.23}, "size_check_eV": 0.0}], "near_atoms_angstrom": {"Si147": [-0.25, 0.96, 0.59], "Si131": [-0.74, -0.99, -0.68], "O208": [1.26, 1.52, 0.68], "O169": [-0.59, 0.65, 2.16], "O165": [-0.17, -0.85, -2.2], "O215": [-1.15, 2.12, -0.14], "O230": [-0.32, -2.49, -0.18], "O178": [-2.38, -0.9, -0.71], "O210": [1.53, 1.13, -2.33], "Si150": [0.15, 0.54, -2.96], "O217": [1.53, -0.92, 2.52], "Si144": [0.37, -0.05, 3.25], "O160": [-1.09, 1.51, -2.7], "Si140": [-1.82, 2.44, -1.59], "Si126": [2.31, 2.72, 0.44], "O187": [-3.39, 0.52, 1.25], "Si134": [-3.58, -0.8, 0.36]}, "PBEsol's initial-state changes of the near atoms' lines, with no hole, eV": {"Si147 2p": -0.22, "Si131 2p": -0.24, "O208 1s": 0.02, "O169 1s": 0.0, "O165 1s": 0.05, "O215 1s": 0.14, "O230 1s": -0.02, "O178 1s": -0.05, "O210 1s": 0.06, "Si150 2p": -0.02, "O217 1s": 0.0, "Si144 2p": -0.02, "O160 1s": -0.02, "Si140 2p": 0.04, "Si126 2p": 0.03, "O187 1s": -0.06, "Si134 2p": -0.07}}], "agreement_of_the_functionals_on_the_changes": {"margin": 0.1, "all methods": {"on_each_atom's_sign": {"agree": 3, "disagree": 0}, "on_each_pair's_order": {"agree": 2, "disagree": 0, "too_close_to_tell": 1}}, "r²SCAN against HSE06": {"on_each_atom's_sign": {"agree": 3, "disagree": 0}, "on_each_pair's_order": {"agree": 2, "disagree": 0, "too_close_to_tell": 1}, "mean_difference": -0.0333, "mean_absolute_difference_as_percent_of_the_mean_size": 6.0, "mean_absolute_difference_in_changes_between_atoms_as_percent_of_their_mean_size": 11.9}, "PBEsol against HSE06": {"on_each_atom's_sign": {"agree": 3, "disagree": 0}, "on_each_pair's_order": {"agree": 2, "disagree": 0, "too_close_to_tell": 1}, "mean_difference": 0.0367, "mean_absolute_difference_as_percent_of_the_mean_size": 6.6, "mean_absolute_difference_in_changes_between_atoms_as_percent_of_their_mean_size": 7.1}}, "median minutes for one hole on 32 CPUs, with each functional starting from the last one's orbitals": {"PBEsol": 3.3, "r²SCAN": 4.4, "HSE06": 22.3}, "run_times": ["single points of the ground state in VASP, in PBEsol, then r²SCAN, then HSE06, 2 runs (230 to 231 atoms): 2,318 to 2,427 s each on 32 vCPUs (AMD EPYC, Intel Xeon).", "single points with a core hole in VASP, in PBEsol, then r²SCAN, then HSE06, 12 runs (230 to 231 atoms): 1,476 to 2,469 s each on 32 vCPUs (AMD EPYC)."]}